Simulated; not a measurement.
{"formula": "YCu2Sn2", "space_group": "P2_1/m", "property": "orbital make-up of the electronic states", "method": {"name": "r²SCAN, with Löwdin's projections of the states", "program": "our DFT code", "known_error": "In our tests on 61 crystals, our DFT code and VASP agreed within 0.05 eV on a centre and 1 point on a share nine times in ten, but another choice of orbitals often changes a share by 10 to 60% of itself, and typically moves a centre by 0.1 eV, or by 0.3 for an early metal's d and 0.7 for a metal's p."}, "notes": ["Our DFT code projects the states on free atoms' orbitals, made orthogonal by Löwdin's method, and our own script averages over energy, so counts and shares are approximate.", "A shell's centre is the mean energy of the middle 80% of its filled states, over all its element's atoms, and its marks are the means around their 10% and 90% points. Its count includes its share of the bonds, so a formally empty shell has one too.", "Energies are from the Fermi level, and states are counted down to −12 eV, or −17 for Y 4d, Sn 5s and Sn 5p. A shell may have gaps between its marks, so its centre is a mean and needn't be a level. Weight in a distant band can pull a mark far out, and the centre too.", "Densities of states are of both spins, and are converged to about 5%, except beside narrow peaks and in dips. Those at the Fermi level are averaged over about 0.1 eV, so beside a steep edge they take in its tail.", "The rest of the states lies in shells that aren't named, such as most elements' outer s, or in no orbital, as between the atoms. Most metals' empty p shells aren't projected on, so their neighbours' counts and shares take in part of that weight.", "The d shell of Y is wide enough to take in part of the neighbours' states, so its weight in the filled states and at the Fermi level can be too high.", "These states are calculated without spin–orbit coupling, which would split Sn 5p.", "The remaining notes are on the crystal's structure and ground state.", "r²SCAN puts grey tin, the reference for Sn, about 0.1 eV per atom too far below white tin, the metal (against the real difference in Mehl et al., arXiv:2010.07168). So a metal's formation energy can be about 0.1 eV too high for each Sn atom, as our fit to measured intermetallics also finds, with a wide scatter. That changes its energy above the hull only where elemental Sn is a competing phase."], "values": {"filled_shells": {"Y 4d": {"electrons_per_atom": 2.1, "centre_eV": -2.34, "lower_mark_eV": -6.9, "upper_mark_eV": -0.4}, "Cu 3d": {"electrons_per_atom": 9.7, "centre_eV": -3.53, "lower_mark_eV": -4.3, "upper_mark_eV": -2.5}, "Sn 5s": {"electrons_per_atom": 1.4, "centre_eV": -7.83, "lower_mark_eV": -10.3, "upper_mark_eV": -2.6}, "Sn 5p": {"electrons_per_atom": 3.1, "centre_eV": -3.25, "lower_mark_eV": -6.6, "upper_mark_eV": -0.8}}, "states_at_the_fermi_level_per_eV_per_atom": 0.29, "mean_states_per_eV_per_atom_in_ranges_from_the_fermi_level": {"−1.5 to 0 eV": 0.44, "−0.3 to 0 eV": 0.34, "0 to 0.3 eV": 0.28, "0 to 1.5 eV": 0.28}, "shares_at_the_fermi_level_percent": {"Sn 5p": 39, "Y 4d": 34, "Cu 3d": 11, "Sn 5s": 6, "the rest": 10}, "states_at_the_fermi_level_per_eV_per_atom_of_its_element": {"Y 4d": 0.49, "Cu 3d": 0.08, "Sn 5s": 0.043, "Sn 5p": 0.29}}, "structure": {"cell": {"a": 4.55, "b": 4.239, "c": 10.492, "beta": 92.53}, "sites": [["Y", "2e", 0.2194, 0.25, 0.2386], ["Cu", "2e", 0.2517, 0.25, 0.6397], ["Cu", "2e", 0.8321, 0.25, 0.9932], ["Sn", "2e", 0.3163, 0.25, 0.8778], ["Sn", "2e", 0.7445, 0.25, 0.5075]], "relaxed_in": "r²SCAN", "starting_structure": "a calculated one from the Alexandria database"}, "ground_state": {"method": "r²SCAN", "program": "our DFT code", "energy_above_hull_meV_per_atom": 41, "magnetic_order": "none"}, "notes_on_the_results": {"notes": ["Within 1.5 eV of the Fermi level the density of states, per eV and atom and averaged over about 0.1 eV, is highest (0.63) at the upper end of that range. Within 1.5 eV of the Fermi level it is lowest (0.20) at +0.95 eV."]}, "run_times": {"this_property": ["Our DFT code, r²SCAN single point with density of states (10 atoms, 288 k-points, 1,680-point k-mesh for the density of states): 70 s on 16 vCPUs (Intel Xeon)."]}}